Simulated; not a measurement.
{"formula": "C2H4N4", "space_group": "Cc", "property": "relaxed structure and formation energy", "method": {"name": "r²SCAN+rVV10", "program": "dft", "known_error": "On molecular and organic crystals with hydrogen in our tests, none with a Hubbard U, it put 14 formation energies 0.1 eV per atom below their measured enthalpies, and made volumes 5% too small, on average. Its competing phases and elements may have used any of our builds. Put on one zero, their energies agreed within 0.13 meV per atom in nine of ten, but about one magnetic run in fifty ended in another state."}, "notes": ["The hull is built from a list of measured and predicted phases of these elements, in the same method. Most of those were relaxed by a learned potential and then loosely by DFT, which in a few left the potential's cell as it was.", "The formation energy leaves out zero-point energy, which matters with so much hydrogen, and in our tests those of compounds rich in N–H bonds lay 0.06 to 0.19 eV per atom below their measured enthalpies.", "The cohesive energy is relative to free atoms, and not to free molecules.", "An organic compound can lie far above the hull and still keep, since its bonds change only over high barriers.", "A label such as C1 counts that element's sites, in the structure's order.", "The formation energy is relative to graphite, H₂ molecules and N₂ molecules.", "In a crystal of molecules, the gap in r²SCAN+rVV10 was typically 35 to 45% narrower than by G₀W₀ in our tests."], "values": {"formation_energy_eV_per_atom": 0.028, "energy_above_hull_meV_per_atom": 259, "cohesive_energy_eV_per_atom": 4.37, "band_gap_eV": 5.64, "gap_is_direct": false, "least_direct_gap_eV": 5.65, "density_g_per_cm3": 1.5, "volume_Å3_per_atom": 9.32, "magnetic_order": "none", "dimensions_of_bonding": 0, "is_polar": true, "nearest_neighbours_Å": {"H–N": 1.05, "C–H": 1.09, "N–N": 1.29, "C–N": 1.33}, "neighbours": {"C1": "3 H at 1.09 Å and 1 C at 1.47 Å", "C2": "2 N at 1.33 and 1.34 Å (107° apart) and 1 C at 1.47 Å", "H1, H2 and H3": "1 C at 1.09 Å", "H4": "1 N at 1.05 Å, facing 1 N at 1.74 Å (N–H···N 171°)", "N1 and N2": "2 N at 1.29 to 1.35 Å (106 to 110° apart)", "N3": "1 C at 1.33 Å and 1 N at 1.35 Å (C–N–N 107°)", "N4": "1 H at 1.05 Å, 1 C at 1.34 Å and 1 N at 1.34 Å (C–N–N 109°)"}, "lowest_mixture_of_other_formulas": [{"formula": "NH3", "space_group": "P2_13", "share_of_atoms": 0.533, "formation_energy_eV_per_atom": -0.365, "structure_is_from": "the Materials Project"}, {"formula": "N2", "space_group": "P4_2/mnm", "share_of_atoms": 0.267, "formation_energy_eV_per_atom": -0.047, "structure_is_from": "the Materials Project"}, {"formula": "C", "share_of_atoms": 0.2}], "energy_above_that_mixture_meV_per_atom": 235}, "measured": ["Measured at 296 K: a = 4.586 Å, b = 12.843 Å, c = 7.363 Å and β = 107.35° (Ohno et al., Acta Crystallographica C, 1999; COD 2008559). The relaxed volume is 9.9% smaller. In the measured cell, the relaxed fractional coordinates put every atom but H within 0.13 Å of its measured place, and every H within 0.78 Å. A measured place of H is often rough, above all where it was found with X-rays, which hardly see H and put it too near the atom that it is bonded to.", "Measured: volume 10.35 Å³/atom (296 K, diffraction)."], "structure": {"cell": {"a": 4.513, "b": 12.582, "c": 7.067, "beta": 111.67}, "sites": [["C", "4a", 0, 0.0823, 0], ["C", "4a", 0.0581, 0.1956, 0.9722], ["H", "4a", 0.2052, 0.0347, 1.0062], ["H", "4a", -0.0489, 0.0709, 0.1384], ["H", "4a", 0.2941, 0.4459, 0.3712], ["H", "4a", 0.3551, 0.2206, 0.6647], ["N", "4a", 0.0538, 0.3689, -0.0047], ["N", "4a", 0.194, 0.3431, 0.8728], ["N", "4a", 0.201, 0.2362, 0.8548], ["N", "4a", 0.4669, 0.2222, 0.5583]], "relaxed_in": "r²SCAN+rVV10", "before_relaxation": {"source": "a measured one from the Crystallography Open Database", "space_group": "Cc", "cell": {"a": 4.586, "b": 12.843, "c": 7.363, "beta": 107.35}, "sites": [["C", "4a", 0, 0.0901, 0], ["C", "4a", 0.049, 0.2019, 0.9749], ["H", "4a", 0.0832, 0.0502, 0.9169], ["H", "4a", 0.0982, 0.0694, 0.1274], ["H", "4a", 0.2873, 0.4245, 0.469], ["H", "4a", 0.3828, 0.224, 0.6626], ["N", "4a", 0.043, 0.3705, 0.0108], ["N", "4a", 0.177, 0.3491, 0.885], ["N", "4a", 0.1846, 0.2446, 0.8589], ["N", "4a", 0.4606, 0.2211, 0.568]]}}, "notes_on_the_results": {"notes": ["DFT reaches this structure both by itself and after a learned potential has taken the relaxation's first steps. No distortion of lower symmetry was looked for, except any that an order of spins or orbitals brings, so the crystal may be unstable against one.", "Its volume ends 10% smaller than in the measured structure from which it began. The calculation leaves out thermal and zero-point expansion.", "The strongest bonds, judged by their lengths, form separate C₂H₄N₄ groups, and the shortest contact between those is H–N at 1.74 Å. Between atoms other than H it is N–N at 2.78 Å.", "The crystal lies 259 meV per atom above another structure of this formula, a measured one (COD 4516261) in space group P2_1/c, made of separate C₃H₆N₆ molecules. That structure has a formation energy of −0.230 eV per atom and 8.3 Å³ per atom, and is listed with 60 atoms in its primitive cell. On its own mesh of k-points, that structure's gap is 4.7 eV in r²SCAN+rVV10.", "No moments survive from a start with parallel spins.", "The band gap is indirect, from a point near k = (0, 0.56, 0) to Γ. At their nearest, the two edges' k-points lie 0.28 Å⁻¹ apart. The least direct gap lies at a point near k = (0, 0.33, 0). Here k is in the reciprocal axes of the conventional cell."]}, "run_times": {"relaxation_and_ground_state": ["r²SCAN+rVV10 single point, 2 runs (20 atoms, 45 k-points, spin-polarised): 7 s each on 16 vCPUs (AMD EPYC).", "r²SCAN+rVV10 relaxation, 5 runs (20 atoms): from 7 s (48 k-points, 2 steps) to 19 s (45 k-points, 9 steps) on 16 vCPUs, summing to 60 s.", "r²SCAN+rVV10 single point with band energies, 2 runs (20 atoms, 48 k-points): 6 s (bands at 25 k-points) and 10 s (bands at 119 k-points) on 16 vCPUs (AMD EPYC).", "Together these used 24 vCPU-minutes."]}}